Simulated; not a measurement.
{"formula": "Pd2P2O7", "space_group": "C2/c", "property": "orbital make-up of the electronic states", "method": {"name": "r²SCAN, with Löwdin's projections of the states", "program": "our DFT code", "known_error": "In our tests on 61 crystals, our DFT code and VASP agreed within 0.05 eV on a centre and 1 point on a share nine times in ten, but another choice of orbitals often changes a share by 10 to 60% of itself, and typically moves a centre by 0.1 eV, or by 0.3 for an early metal's d and 0.7 for a metal's p."}, "notes": ["Our DFT code projects the states on free atoms' orbitals, made orthogonal by Löwdin's method, and our own script averages over energy, so counts and shares are approximate.", "A shell's centre is the mean energy of the middle 80% of its filled states, over all its element's atoms, and its marks are the means around their 10% and 90% points. Its count includes its share of the bonds, so a formally empty shell has one too.", "What a shell has below the lowest energy that is counted, as in the 2s bands of N, O and F, is left out, so its count can be short.", "Energies are from the valence-band top, and states are counted down to −12 eV. A shell may have gaps between its marks, so its centre is a mean and needn't be a level. Weight in a distant band can pull a mark far out, and the centre too.", "The shares of the highest filled and the lowest empty state are means over any states that are degenerate with them. Those within 0.3 eV can differ, since a flatter band nearby can outweigh that state.", "The rest of the states lies in shells that aren't named, such as most elements' outer s, or in no orbital, as between the atoms. Most metals' empty p shells aren't projected on, so their neighbours' counts and shares take in part of that weight.", "The remaining notes are on the crystal's structure and ground state.", "In our tests on compounds of Rh, Ir, Pd, Pt or Au with oxygen or a halogen, the gap in r²SCAN was typically 30 to 50% narrower than HSE06's, which may itself be too wide."], "caution": "The crystal's structure or ground state is in some doubt; see the notes after the results.", "structure": {"cell": {"a": 13.194, "b": 5.317, "c": 8.019, "beta": 97.72}, "sites": [["Pd", "4a", 0, 0, 0], ["Pd", "4c", 0.25, 0.25, 0], ["P", "8f", 0.1094, 0.3759, 0.2684], ["O", "4e", 0, 0.5138, 0.25], ["O", "8f", 0.1115, 0.2513, 0.0915], ["O", "8f", 0.1128, 0.1889, 0.4108], ["O", "8f", 0.1902, 0.4237, 0.788]], "relaxed_in": "r²SCAN", "starting_structure": "a calculated one from the Materials Project"}, "values": {"filled_shells": {"Pd 4d": {"electrons_per_atom": 8.5, "centre_eV": -1.55, "lower_mark_eV": -5.7, "upper_mark_eV": -0.3}, "P 3p": {"electrons_per_atom": 1.1, "centre_eV": -6.93, "lower_mark_eV": -10.0, "upper_mark_eV": -3.0}, "O 2p": {"electrons_per_atom": 5.0, "centre_eV": -4.77, "lower_mark_eV": -8.4, "upper_mark_eV": -1.9}}, "shares_within_0.3_eV_of_the_valence_band_top_percent": {"Pd 4d": 75, "O 2p": 18, "the rest": 7}, "shares_within_0.3_eV_of_the_conduction_band_bottom_percent": {"Pd 4d": 61, "O 2p": 23, "P 3p": 2, "the rest": 13}, "shares_of_the_highest_filled_state_percent": {"Pd 4d": 73, "O 2p": 20, "the rest": 7}, "shares_of_the_lowest_empty_state_percent": {"Pd 4d": 62, "O 2p": 20, "P 3p": 4, "the rest": 14}}, "ground_state": {"method": "r²SCAN", "program": "our DFT code", "energy_above_hull_meV_per_atom": 0, "magnetic_order": "none"}, "notes_on_the_results": {"notes": ["The remaining notes are on the crystal's structure and ground state.", "Learned potentials relaxed some other structures of this formula and put them higher, and DFT didn't calculate them, so one may still be lower."]}, "run_times": {"this_property": ["Our DFT code, r²SCAN single point with density of states (22 atoms, 100 k-points, 847-point k-mesh for the density of states): 68 s on 16 vCPUs (AMD EPYC)."]}}